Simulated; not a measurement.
{"formula": "Ca3Rh2P3", "space_group": "Cmcm", "property": "relaxed structure and formation energy", "method": {"name": "r²SCAN", "program": "dft", "known_error": "On compounds other than oxides and halides in our tests, it missed measured formation enthalpies by 0.06 eV per atom and volumes by 1.6% on average. Its competing phases and elements may have used any of our builds. Put on one zero, their energies agreed within 0.13 meV per atom in nine of ten, but about one magnetic run in fifty ended in another state."}, "notes": ["A learned potential took the relaxation's first steps, and DFT finished it. No distortion of lower symmetry was looked for, except any that an order of spins or orbitals brings, so the crystal may be unstable against one.", "The hull is built from a list of measured and predicted phases of these elements, in the same method. Most of those were relaxed by a learned potential and then loosely by DFT, which in a few left the potential's cell as it was.", "In our tests the cohesive energies of 22 transition metals missed by 0.4 eV per atom on average, and a compound carries its elements' errors in proportion.", "The states at the Fermi level are averaged over about 0.1 eV.", "A label such as Ca1 counts that element's sites, in the structure's order.", "The formation energy is relative to fcc Ca, fcc Rh and black P (measured enthalpies usually start from red P or else from white P, which lies higher).", "Our list of phases has no other structure of this formula, so none was compared."], "values": {"formation_energy_eV_per_atom": -1.109, "energy_above_hull_meV_per_atom": 95, "cohesive_energy_eV_per_atom": 4.52, "band_gap_eV": 0.0, "states_at_fermi_level_per_eV_per_atom": 0.35, "unenhanced_sommerfeld_coefficient_mJ_per_K2_per_mol_of_atoms": 0.82, "density_g_per_cm3": 4.54, "volume_Å3_per_atom": 19.17, "magnetic_order": "none", "dimensions_of_bonding": 3, "is_polar": false, "nearest_neighbours_Å": {"Rh–P": 2.33, "Ca–P": 2.82}, "neighbours": {"Ca1": "5 P (2 at 2.82, 2 at 2.87 and 1 at 3.41 Å) and 4 Rh at 3.30 Å", "Ca2": "6 P (2 at 2.93 and 4 at 3.07 Å) and 3 Rh (1 at 3.02 and 2 at 3.09 Å) [1 more P at 3.44 Å]", "Rh": "4 P (1 at 2.33, 2 at 2.34 and 1 at 2.82 Å), 2 Rh at 2.87 Å and 3 Ca (1 at 3.02 and 2 at 3.09 Å)", "P1": "2 Rh at 2.82 Å and 7 Ca (2 at 2.87, 4 at 2.93 and 1 at 3.41 Å)", "P2": "3 Rh (1 at 2.33 and 2 at 2.34 Å) and 5 Ca (1 at 2.82 and 4 at 3.07 Å)"}, "shortest_distances_of_other_pairs_Å": {"Ca–Ca": 3.48}, "lowest_mixture_of_other_formulas": [{"formula": "CaRhP", "space_group": "P2_13", "share_of_atoms": 0.375, "formation_energy_eV_per_atom": -1.158, "structure_is_from": "OQMD"}, {"formula": "Ca4P3", "space_group": "Pbam", "share_of_atoms": 0.328, "formation_energy_eV_per_atom": -1.341, "structure_is_by_analogy": true}, {"formula": "Ca4Rh8P7", "space_group": "P2_1/m", "share_of_atoms": 0.297, "formation_energy_eV_per_atom": -1.111, "structure_is_by_analogy": true}], "energy_above_that_mixture_meV_per_atom": 95}, "structure": {"cell": {"a": 4.092, "b": 10.847, "c": 13.821}, "sites": [["Ca", "4c", 0, 0.1594, 0.25], ["Ca", "8f", 0, 0.429, 0.113], ["Rh", "8f", 0, 0.2768, 0.5699], ["P", "4c", 0, 0.8453, 0.25], ["P", "8f", 0, 0.1231, 0.048]], "relaxed_in": "r²SCAN", "before_relaxation": {"source": "a calculated one from the Alexandria database", "space_group": "Cmcm", "cell": {"a": 4.13, "b": 10.753, "c": 13.803}, "sites": [["Ca", "4c", 0, 0.1543, 0.25], ["Ca", "8f", 0, 0.427, 0.1145], ["Rh", "8f", 0, 0.2786, 0.5713], ["P", "4c", 0, 0.8406, 0.25], ["P", "8f", 0, 0.1182, 0.0461]]}}, "notes_on_the_results": {"notes": ["Through its 5 P, Ca1 shares edges with 6 Ca and 4 Rh, and corners with 14 Ca (Ca–P–Ca 91 to 138°) and 4 Rh. Through its 6 P, Ca2 shares faces with 3 Ca, edges with 6 Ca and 4 Rh, and corners with 6 Ca (Ca–P–Ca 136 to 144°) and 8 Rh. Through its 4 P, Rh shares edges with 6 Ca and 2 Rh, and corners with 10 Ca and 3 Rh (Rh–P–Rh 122 to 124°).", "No lower state came from starting with parallel or opposed spins."]}, "run_times": {"relaxation_and_ground_state": ["The learned potential PET-MAD, first guess at the structure, which DFT may not use (16 atoms): 10 s on 4 vCPUs (Intel Xeon).", "r²SCAN single point, 2 runs (16 atoms): 21 s (120 k-points, light settings) and 30 s (40 k-points, spin-polarised) on 4 vCPUs (Intel Xeon).", "r²SCAN single point, 8 runs: from 6 s to 46 s (both of those: 16 atoms, 120 k-points, spin-polarised, light settings) on 16 vCPUs, summing to 2.2 min.", "r²SCAN relaxation (16 atoms, 180 k-points, 7 steps): 27 s on 16 vCPUs (Intel Xeon).", "r²SCAN single point with band energies (16 atoms, 180 k-points, bands at 150 k-points): 29 s on 16 vCPUs (Intel Xeon).", "Together these used 54 vCPU-minutes."]}}